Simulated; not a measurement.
{"formula": "V3AsN", "space_group": "Cmcm", "property": "magnetic ordering temperature, exchange couplings and magnons", "method": {"name": "r²SCAN linear response, with a classical Monte Carlo", "program": "The DFT code and UppASD 6.0.2"}, "notes": ["The spins are turned slightly, with all the electrons free to relax, and the energy is mapped on E = −Σ J e·e over pairs of unit vectors, so a positive J favours parallel spins.", "The Curie–Weiss temperature is much rougher than an ordering temperature, and can have the wrong sign where couplings compete.", "A coupling's neighbours are the number of such pairs that an atom of its first site has, on average.", "An element's sites are numbered as they come in the structure.", "The remaining notes are on the crystal's structure and ground state.", "r²SCAN can give a metal moments that are too large, or that the real one lacks, and can choose the wrong order."], "caution": "Some of these results are doubtful; see the notes after them.", "values": {"neel_temperature_K": 297, "mean_field_temperature_K": 629, "curie_weiss_temperature_K": -491, "model_keeps_the_order": true, "magnon_bandwidth_meV": 592, "fastest_magnon_speed_km_per_s": 150, "mean_spins_with_what_they_induce_μB": {"V2": 0.63}, "chief_couplings": [{"pair": "V2–V2", "distance_Å": 2.52, "neighbours": 1, "spins": "opposed", "J_meV": -87.1}, {"pair": "V2–V2", "distance_Å": 2.97, "neighbours": 1, "spins": "opposed", "J_meV": -32.7}, {"pair": "V2–V2", "distance_Å": 3.16, "neighbours": 2, "spins": "opposed", "J_meV": -11.7}, {"pair": "V2–V2", "distance_Å": 3.24, "neighbours": 2, "spins": "parallel", "J_meV": 13.3}, {"pair": "V2–V2", "distance_Å": 4.11, "neighbours": 2, "spins": "opposed", "J_meV": -8.3}, {"pair": "V2–V2", "distance_Å": 4.53, "neighbours": 1, "spins": "opposed", "J_meV": 16.4}]}, "structure": {"cell": {"a": 3.239, "b": 9.996, "c": 7.494}, "sites": [["V", "4c", 0, 0.0435, 0.25], ["V", "8f", 0, 0.3799, 0.0519], ["As", "4c", 0, 0.7412, 0.25], ["N", "4a", 0, 0, 0]], "relaxed_in": "r²SCAN", "starting_structure": "a calculated one from the Materials Project"}, "ground_state": {"method": "r²SCAN", "program": "dft", "energy_above_hull_meV_per_atom": 61, "magnetic_order": "antiferromagnetic"}, "notes_on_the_results": {"notes": ["The state that began with all its spins parallel has lost its moments, and lies 15 meV per spin above this order in r²SCAN, which is far less than parallel spins do in the model. So its spins don't follow the model, and none of these values can be relied on.", "In this calculation it is a metal.", "All of one atom's couplings add up to: V2 +163 meV. In such a sum each counts as positive where it favours this order. The model fades them out between 12 and 24 Å, and each sum is of the faded ones, though the chief couplings are given whole. In the model, parallel spins lie 145 meV per spin above this order, with the structure held.", "In the model this order is stable against every small turn, so no spiral, canting or other order lies lower.", "Moments this small change their size as they turn, which the model leaves out, so the temperatures may be wrong by a factor of two or more. Couplings that oppose this order cancel 40% of those that favour it. The Monte Carlo's figure is sensitive to errors in that share.", "The magnons are from linear spin-wave theory without anisotropy. The long waves' speed in the slowest direction couldn't be settled. The higher magnons would be broadened by the electrons' spin flips. The model holds these small moments at a fixed size, so its magnons may be far off.", "The response is on a k-mesh of 750 points, with a smearing of 0.1 eV.", "A metal's distant couplings converge slowly. In our test on 142 metals of up to 16 atoms, by the force theorem, a k-mesh 1.5 times as fine, with the couplings faded out by 36 Å, changed the mean-field temperature by a median 1%. It changed those stiffnesses and magnon speeds that we would give as values by a median 3%, and one in ten by over 14%, and it reversed the order's stability against small turns in 9 of the metals."]}, "run_times": {"this_property": ["r²SCAN single point (10 atoms, 144 k-points, spin-polarised, light settings): 19 s on 4 vCPUs (AMD EPYC).", "r²SCAN single point with exchange couplings (10 atoms, 750 k-points, spin-polarised): 25 min on 16 vCPUs (Intel Xeon).", "UppASD, classical Heisenberg Monte Carlo temperature scan with the model's ground state and spin waves (4 spins and 3,820 couplings per cell, supercells of some thousands of spins): 6.1 min on 4 vCPUs (AMD EPYC).", "Together these used 7.0 vCPU-hours."]}}